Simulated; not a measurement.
{"formula": "CoAl4", "space_group": "Cmmm", "property": "electron–phonon coupling and superconductivity", "method": {"name": "An attempt at harmonic phonons and their coupling to the electrons by linear response in r²SCAN, without spin–orbit coupling, and then at the isotropic Eliashberg equations, with an assumed μ* of 0.13, the conventional value (arXiv:cond-mat/9604124), which we take at the phonons' root mean square energy", "program": "dft", "known_error": "In our tests, several metals that have been made had an imaginary phonon in PBEsol, and of the 48 that didn't, three had one in r²SCAN."}, "notes": ["The DFT code relaxed the crystal again in r²SCAN, where its volume is the same. Linear response gave its harmonic phonons and their coupling to the electrons, on a mesh that stands for a supercell 22 Å wide. The electrons' smearing of 0.4 eV, with which the phonons were calculated, can hide a weak charge-density wave. For the sums over the Fermi surface, the phonons and their coupling were interpolated onto a much denser mesh.", "The remaining notes are on the crystal's structure and ground state.", "r²SCAN puts the magnetic metals Cr, Fe and Co too low in energy beside many of their compounds, so one that has been made can seem unstable, most of all where that element is among its competing phases."], "caution": "Some of these results are doubtful; see the notes after them.", "structure": {"cell": {"a": 4.012, "b": 8.909, "c": 4.178}, "sites": [["Co", "2a", 0, 0, 0], ["Al", "4i", 0, 0.3522, 0], ["Al", "4j", 0, 0.1422, 0.5]], "relaxed_in": "r²SCAN", "starting_structure": "a calculated one from the Alexandria database"}, "values": {"electron_phonon_coupling_lambda": null, "superconducting_temperature_K": null}, "ground_state": {"method": "r²SCAN", "program": "dft", "energy_above_hull_meV_per_atom": 72, "magnetic_order": "none"}, "notes_on_the_results": {"notes": ["No value is given. Its phonons are real at the calculated wavevectors but come out imaginary between them, as they do in a crystal that is nearly unstable, or on a mesh that is too coarse. There were 5 runs, in which the phonons' mesh, the k-points and the Fermi surface's mesh stood for supercells of the following widths. At 12, 36 and 80 Å, some phonons came out imaginary between the calculated wavevectors. At 15, 30 and 120 Å, the same happened. At 17, 33 and 100 Å, the same happened. At 20, 40 and 120 Å, some phonons came out imaginary between the calculated wavevectors, and λ was 0.24. At 22, 45 and 105 Å, the same happened. No larger mesh was tried, by our limits on a calculation's memory and time.", "The run's numbers follow all the same. They may be far off.", "Coupling: λ = 0.24, with 0.21 states per eV per atom at r²SCAN's Fermi level. The phonons that couple have a logarithmic mean of 24.3 meV and a root mean square of 29.5 meV, so λ⟨ω²⟩ = 206 meV². That product goes inversely as the mass of the atoms that move, so it weighs light atoms most, and compares the strength of scattering only between crystals of like masses. The highest phonon is 54.2 meV.", "Phonons under 26.7 meV give half of λ. By wavevector, the 41% of the zone that couples most strongly gives half. The three lowest of the 15 branches give 30%. By the atoms that move, Co gives 0.05 and Al gives 0.18.", "Transition: the isotropic Eliashberg equations give none down to 0.1 K with an assumed repulsion of μ* = 0.13, or even 0.10.", "The coupling makes the electrons 1 + λ = 1.24 times as heavy, and with that their heat capacity over the temperature is γ = 3.06 mJ/(mol K²) per formula unit. The bands alone give a plasma energy of E = 4.7 eV and a Fermi speed of v = 0.77 × 10⁶ m/s, in the mean over directions. With no isotropic transition, no gap, penetration depth or coherence length is given.", "With an eighth of the points on the mesh for the Fermi surface, λ comes out 1% lower. The full mesh's density of states is within 3% of the converged one. These numbers are from the run at 22, 45 and 105 Å. The usual correction of the interpolated phonons, from a finer mesh of k-points, couldn't be had, so they are interpolated plainly, which can put λ a fifth or more off."]}, "run_times": {"this_property": ["r²SCAN single point, 2 runs (5 atoms): 4 s (144 k-points) and 16 s (1,152 k-points) on 4 vCPUs (Intel Xeon).", "r²SCAN relaxation (5 atoms, 640 k-points, 2 steps): 12 s on 4 vCPUs (Intel Xeon).", "r²SCAN DFPT electron–phonon coupling with its ground state, Boltzmann resistivity and Eliashberg equations, completed despite an imaginary phonon, 2 runs (5 atoms): 10 min (9×9×9 k-mesh, 3×3×3 q-mesh, 20×20×20 fine k- and q-mesh) and 15 min (384 k-points, 48-point q-mesh, 10,368-point fine k- and q-mesh) on 60 vCPUs (Intel Xeon).", "r²SCAN DFPT electron–phonon coupling with its ground state, Boltzmann resistivity and Eliashberg equations, completed despite an imaginary phonon (5 atoms, 288 k-points, 36-point q-mesh, 18,432-point fine k- and q-mesh): 21 min on 16 vCPUs (Intel Xeon).", "r²SCAN DFPT electron–phonon coupling with its ground state, Boltzmann resistivity and Eliashberg equations, 2 runs (5 atoms): 24 min (1,296 k-points, 162-point q-mesh, 16,464-point fine k- and q-mesh) and 51 min (720 k-points, 90-point q-mesh, 19,440-point fine k- and q-mesh) on 60 vCPUs (Intel Xeon).", "Together these used 105 vCPU-hours."]}}